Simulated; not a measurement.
{"formula": "La2Cu2O2TeS", "space_group": "P4mm", "property": "point defect", "of": {"defect": "Cu vacancy"}, "method": {"name": "HSE06 supercell at one k-point, with the atoms held where r²SCAN left them after a search in PBEsol, and corrected for its size", "program": "VASP 6.6.1, with our DFT code for the band gap and the permittivities, and pydefect 0.10.1 for the correction"}, "notes": ["Charges from +1 to −1 were calculated, in a supercell of 64 atoms whose images lie 11.5 Å apart. There, at one mean-value k-point, away from Γ, VASP relaxed five defect structures with PBEsol, and then, with r²SCAN, the best at each charge that the defect held. A relaxation stops, often at its first step in the second functional, once it is predicted to gain under 4 meV more in the first or 8 meV in the second, and that gain is counted. One that runs out of steps may have up to 50 meV left. The size correction (after Kumagai and Oba) uses a static permittivity of 17 to 23 by axis.", "A shallow level's depth isn't the hybrid's own, since the model takes its mass and permittivity from the study in r²SCAN.", "The remaining notes are on the crystal's structure and ground state.", "r²SCAN puts Cu's and Ag's filled d levels too high, so such a compound's gap is typically 0.6 to 1.1 eV too narrow, and can close.", "With spin–orbit coupling a gap in r²SCAN is usually too narrow, so it needn't be nearer the real one than the gap without."], "caution": "Some of these results are doubtful; see the notes after them.", "structure": {"cell": {"a": 4.075, "c": 9.011}, "sites": [["La", "1a", 0, 0, 0], ["La", "1b", 0.5, 0.5, 0.2725], ["Cu", "2c", 0.5, 0, 0.6798], ["O", "2c", 0.5, 0, 0.1371], ["Te", "1a", 0, 0, 0.488], ["S", "1b", 0.5, 0.5, 0.8194]], "relaxed_in": "r²SCAN", "starting_structure": "a calculated one from the Open Quantum Materials Database"}, "values": {"host_band_gap_eV": 2.3, "stable_charges": [0, -1], "transition_levels": [{"charges": "0/-1", "above_valence_band_eV": 0.03, "below_conduction_band_eV": 2.27, "kind": "shallow acceptor"}]}, "ground_state": {"method": "r²SCAN", "program": "our DFT code", "energy_above_hull_meV_per_atom": 25, "magnetic_order": "none"}, "notes_on_the_results": {"notes": ["VASP then ran HSE06 on two of the defect's structures and on the perfect cell, with the atoms held. Those are the states that were stable in r²SCAN or might become so, and the hybrid hasn't tested any other charge. The valence-band top is the perfect cell's highest level, moved by r²SCAN's step from its k-point to the true top, and the gap of 2.3 eV is HSE06's by our DFT code. These values leave out spin–orbit coupling, which narrows the ground state's gap by 0.13 eV.", "As the Fermi level rises through the gap, the defect's charge goes from 0 to −1. (0/−1) is shallow: no deeper state of its hole was found, and a hydrogen-like model with a calculated band mass of 0.91 free-electron masses binds it by roughly 0.029 eV. No positive state was found to be stable in the gap.", "Counting from the valence-band top, the study from r²SCAN's energies, in the same gap, has (0/−1) shallow, about 0.029 eV from the valence-band top by a hydrogen-like model.", "At a charge of −1, its 2 nearest S (at first 2.39 Å away) move about 0.1 Å outwards, its 2 nearest Te (at first 2.67 Å away) move about 0.1 Å inwards, and its 4 nearest Cu (at first 2.88 Å away) move by under 0.05 Å on average.", "In HSE06 some of the charge is in a band at a charge of 0, so that state is left out.", "Much of the conduction-band bottom lies on La, whose 4f levels r²SCAN misplaces, so the defect's levels are less sure than usual.", "These further numbers aren't settled. A state at a charge of 0 isn't counted, since some of the charge is in a band. If it is counted, then by HSE06's own states, at 0 and −1, (0/−1) lies 0.15 eV above the valence-band top. The energy of so spread a hole depends on the cell. At its one k-point, the perfect crystal's highest filled level lies 0.09 eV below the valence-band top, and the hole gains up to 0.11 eV by exchange with itself."], "on_the_method": {"known_error": "This sort of defect wasn't checked systematically, but donors' levels deeper than 0.1 eV were 0.3 eV from measured ones on average, and anion vacancies' 0.5 eV."}}, "run_times": {"this_property": ["Our DFT code, r²SCAN single point (8 atoms, 64 k-points): 10 s on 4 vCPUs (AMD EPYC).", "Our DFT code, HSE06 single point with band energies (8 atoms, 64 k-points, bands at 1 k-point): 45 s on 16 vCPUs (AMD EPYC).", "Our DFT code, r²SCAN single point with band energies (8 atoms, 128 k-points, bands at 4 k-points): 12 s on 4 vCPUs (AMD EPYC).", "Our DFT code, r²SCAN DFPT Γ-point phonons, permittivity and Born charges with their ground state (8 atoms, 100 k-points, 324-point k-mesh for the density and further k-points of its own for the field's response): 37 s on 16 vCPUs (AMD EPYC).", "pydefect, finite-size charge corrections, 6 runs: 2 to 3 s each on 4 vCPUs, summing to 13 s.", "Its runs, timed or not, include those on the perfect crystal, and the semilocal search for the defect's structures."]}}